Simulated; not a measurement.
{"formula": "Ba7In2Se6F8", "space_group": "C2/m", "property": "vacancy", "of": {"defect": "F vacancy", "site": ["F", "4i", 0.3835, 0, 0.836], "charge": 0}, "method": {"name": "r²SCAN supercell, relaxed in a fixed cell", "program": "dft", "known_error": "In 25 pure metals the vacancy's energy was 0.3 eV from the measured one on average and up to 1.1 eV off, and five vacancies other than O's in compounds with a gap were 0.2 to 1.1 eV too low; no alloy or metallic compound was checked, and of magnetic compounds only two oxides, whose O vacancies were 0.3 and 0.9 eV too high."}, "notes": ["It is in a supercell of 69 atoms that repeats every 10.9 Å.", "In the compound the chemical potential of F is at most its element's, and wherever it is lower, the vacancy costs less by as much.", "This functional tends to spread electrons that may really be localised, with a distortion and a deep level, and no starting structure was made to localise a single one.", "Only the neutral defect was calculated, though in a crystal with a gap a charged one may cost less.", "An element's sites are numbered in the order in which the structure lists them.", "The remaining notes are on the crystal's structure and ground state.", "The gap in r²SCAN is typically 20 to 30% too narrow, by our tests."], "caution": "Some of these results are doubtful; see the notes after them.", "values": {"formation_energy_with_its_atom_put_in_its_element_eV": 4.88, "the_same_with_no_atom_moved_eV": 5.75, "element_as": "F₂ molecules", "change_of_net_moment_muB": null}, "structure": {"cell": {"a": 24.162, "b": 4.412, "c": 10.941, "beta": 106.85}, "sites": [["Ba", "2a", 0, 0, 0], ["Ba", "4i", 0.1721, 0, 0.24], ["Ba", "4i", 0.3654, 0, 0.0988], ["Ba", "4i", 0.4578, 0, 0.6457], ["In", "4i", 0.1716, 0, 0.624], ["Se", "4i", 0.0674, 0, 0.6336], ["Se", "4i", 0.2383, 0, 0.8496], ["Se", "4i", 0.3113, 0, 0.4994], ["F", "4i", 0.064, 0, 0.2604], ["F", "4i", 0.113, 0, 0.9968], ["F", "4i", 0.3835, 0, 0.836], ["F", "4i", 0.4766, 0, 0.1203]], "relaxed_in": "r²SCAN", "starting_structure": "a measured one from the Crystallography Open Database"}, "ground_state": {"method": "r²SCAN", "program": "dft", "energy_above_hull_meV_per_atom": 0, "magnetic_order": "none"}, "notes_on_the_results": {"notes": ["Of the sites that DFT relaxed, the cheapest is F3. In the unrelaxed cell, electrons or holes crowd the bands, for which our own rough estimate has taken 0.32 eV off. Without such corrections, relaxing gains 0.98 eV.", "Relaxing moves the nearest atoms: 3 Ba by 0.19 Å outwards on average; 4 F by 0.21 Å inwards on average.", "It has no moment in this cell, where both spins share an odd number of electrons equally, though a lone vacancy would have at least one unpaired. The crystal's gap in r²SCAN is 1.70 eV, and the vacancy leaves 1.0 electrons in the conduction band or near it. Electrons or holes crowd the band of so small a cell, and an estimate of that, 0.11 eV, has been taken off the energy. Even so, the vacancy's energy can lie 0.5 eV from a lone one's.", "A learned potential (PET-OMat) gave DFT its first guesses, and found no other low minimum by pushing the atoms around this vacancy. Also relaxed: F2, 0.40 eV higher (its largest move is F's 1.04 Å, its shortest new contact is Ba–F at 2.57 Å and its highest filled level lies about 1.8 eV above the valence band); F1, 0.53 eV higher (its largest move is F's 1.11 Å, its shortest new contact is Ba–F at 2.55 Å and its highest filled level lies about 2.1 eV above the valence band); F4, 0.69 eV higher (its largest move is Ba's 0.37 Å, its shortest new contact is Ba–F at 2.65 Å and its highest filled level lies about 1.8 eV above the valence band)."]}, "run_times": {"this_property": ["The learned potential PET-OMat, relaxations of a supercell with a vacancy (68 atoms, 4 defect positions): 3.0 min on 16 vCPUs (AMD EPYC).", "r²SCAN relaxation in a fixed cell, 8 runs (6 k-points): from 37 s (68 atoms, 5 steps) to 85 s (68 atoms, 10 steps) on 16 vCPUs (AMD EPYC), summing to 8.2 min.", "r²SCAN single point, 20 runs: from 23 s (68 atoms, 6 k-points) to 66 s (68 atoms, 6 k-points, spin-polarised) on 16 vCPUs, summing to 14 min.", "r²SCAN single point, 2 runs (23 atoms): 20 s (36 k-points) and 24 s (18 k-points) on 4 vCPUs (AMD EPYC).", "Together these used 6.9 vCPU-hours.", "Its runs, timed or not, include those on the perfect crystal, but not any shared ones behind its element's energy."]}}